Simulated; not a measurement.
{"formula": "PbB4O7", "space_group": "Pmn2_1", "property": "point defect", "of": {"defect": "Be on B's site", "site": ["B", "4b", 0.2485, 0.8233, 0.9653]}, "method": {"name": "r²SCAN supercell at one k-point, searched from several starting structures in PBEsol, corrected for its size, and set against HSE06's band edges", "program": "VASP 6.6.1, with our DFT code for the band edges and the permittivity, and pydefect 0.10.1 for the correction", "known_error": "Twenty-four acceptors' levels were 0.26 eV from measured ones on average, and mostly too deep, and localised holes were up to 0.8 eV too deep; formation energies were 0.5 eV off for Schottky and Frenkel pairs, nearly all in halides, and a like calculation of neutral oxygen vacancies was 0.8 eV off."}, "notes": ["Charges from +1 to −1 were calculated, in a supercell of 120 atoms whose images lie 9.6 Å apart. There, at one mean-value k-point, away from Γ, VASP relaxed nine defect structures with PBEsol, and then, with r²SCAN, the best at each charge that the defect held. A relaxation stops, often at its first step in the second functional, once it is predicted to gain under 4 meV more in the first or 8 meV in the second, and that gain is counted. One that runs out of steps may have up to 50 meV left. The size correction (after Kumagai and Oba) uses a static permittivity of 12 to 22 by axis. Of two sites it is on the one that is lowest at a charge of −1, by 0.33 eV in PBEsol. Its other charges were started only there, and on another site its levels may differ.", "Only the nearest neighbours are listed, so longer bonds may be left out. In such a compound of Pb, HSE06's gap may be too wide as well as too narrow, and the levels' depths err with it. The edges' error also passes into the formation energies of charged states, and of those with a shallow or localised carrier.", "The remaining notes are on the crystal's structure and ground state.", "The gap in r²SCAN is typically 20 to 30% too narrow, by our tests.", "With spin–orbit coupling a gap in r²SCAN is usually too narrow, so it needn't be nearer the real one than the gap without."], "caution": "Some of these results are doubtful; see the notes after them.", "values": {"host_band_gap_eV": 5.63, "stable_charges": [0, -1], "further_charges_may_be_stable": true, "transition_levels": [{"charges": "0/-1", "above_valence_band_eV": 0.84, "below_conduction_band_eV": 4.78, "kind": "hole localised at the defect"}], "formation_energy_with_fermi_level_at_valence_band_top_eV": {"+1": 2.17, "0": 1.17, "-1": 2.02}, "formation_energy_with_fermi_level_in_mid_gap_eV": -0.79, "growth_for_these_energies": {"favours_the_defect": "most", "chemical_potentials_from_elements_at_0_K_eV": {"Be": -4.86, "B": -4.9}, "in_equilibrium_with": ["O₂ gas at 1000 K and 1 bar", "solid BeO from the Materials Project", "solid PbBeB₂O₅ (structure by analogy)"]}, "unpaired_electrons": {"0": 1, "-1": 0}, "capture_of_a_carrier": {"charge_before": 0, "captures": "electron", "zero_phonon_line_eV": 4.78, "relaxation_energy_eV": 1.2, "mean_phonon_energy_meV": 94, "huang_rhys_factor": null, "classical_barrier_to_nonradiative_capture_eV": 2.67, "emission_peak_if_radiative_eV": 3.58, "emission_width_at_300_K_eV": 0.81}}, "structure": {"cell": {"a": 10.858, "b": 4.46, "c": 4.249}, "sites": [["Pb", "2a", 0, 0.1962, 0], ["B", "4b", 0.1221, 0.6741, 0.4926], ["B", "4b", 0.2485, 0.8233, 0.9653], ["O", "2a", 0, 0.7641, 0.3852], ["O", "4b", 0.1367, 0.7304, 0.8245], ["O", "4b", 0.1446, 0.3609, 0.419], ["O", "4b", 0.2194, 0.872, 0.3197]], "relaxed_in": "r²SCAN", "starting_structure": "a measured one from the Crystallography Open Database"}, "ground_state": {"method": "r²SCAN", "program": "our DFT code", "energy_above_hull_meV_per_atom": 0, "magnetic_order": "none"}, "notes_on_the_results": {"notes": ["Aligned by the mean electrostatic potential, HSE06's valence-band top lies 0.65 eV below r²SCAN's, and its conduction-band bottom 0.17 eV above r²SCAN's, whose gap is 4.80 eV with the supercell's settings. These values leave out spin–orbit coupling, which narrows the ground state's gap by 0.58 eV. Unless it is said below, a deep level stays put while those edges move, so its depth changes by that edge's shift.", "At the level (0/−1) the hole is localised on a single O (one with 1 B, 1 Be and 1 Pb neighbours). Its energy is taken from the orbital that it empties, in the distorted cell with that orbital filled, since r²SCAN would spread it out, and moves with the valence-band top from r²SCAN to HSE06. It isn't known whether the defect can turn positive, since no starting structure put a second hole into the first one's distortion.", "At a charge of −1, it has 4 O at 1.55 to 1.66 Å, where B had 4 O at 1.42 to 1.55 Å. At a charge of 0 the defect has the localised hole. 65% of its orbital is on one O, with 12% on another O nearby. The first O's bond to B, of 1.40 Å, lengthens by 0.04 Å, its bond to Be, of 1.55 Å, lengthens by 0.06 Å, and its bond to Pb, of 2.52 Å, lengthens by 0.38 Å. The O moves 0.21 Å relative to those neighbours.", "At a charge of 0 the defect can capture an electron from the conduction-band bottom, which frees 4.78 eV. The atoms then move, by 4.5 amu^½ Å in mass-weighted distance, and give 1.20 eV to phonons, so the emission peaks at 3.58 eV. Of that relaxation, 0.39 eV is the correction for the cell's size, mostly for the ions' polarisation beyond it. The motion and its forces are only those within the cell. By the forces that set off that motion, the phonons' mean energy is 94 meV, and so the Huang–Rhys factor is 13. That makes the band 0.79 eV wide at half its height in the cold, and 0.81 eV at 300 K. The two states' parabolas cross 2.7 eV up, which is the classical barrier to capture without light. Any error in HSE06's gap passes into these energies. Stiff modes rule the phonons' mean energy, and far softer ones the atoms' motion, so that Huang–Rhys factor can't be trusted. In our tests in GaN, this method's emission peaks were 0.15 to 0.9 eV too low.", "By this method a hole also traps itself in the perfect crystal, by 0.31 eV, so no more than the rest of its depth binds it to the defect.", "O₂ is taken as no richer than at 1000 K and 1 bar, and all else is at 0 K. With the Fermi level less than 3.61 eV below the conduction-band bottom its energy is below zero, so it would form until it had pushed the Fermi level back."]}, "run_times": {"this_property": ["Our DFT code, r²SCAN single point (24 atoms, 60 k-points): 11 s on 4 vCPUs (AMD EPYC).", "Our DFT code, HSE06 single point with band energies (24 atoms, 36 k-points, bands at 3 k-points): 42 s on 16 vCPUs (AMD EPYC).", "Our DFT code, r²SCAN single point with band energies (24 atoms, 147 k-points, bands at 4 k-points): 23 s on 4 vCPUs (Intel Xeon).", "Our DFT code, r²SCAN DFPT Γ-point phonons, permittivity and Born charges with their ground state (24 atoms, 60 k-points, further k-points of its own for the field's response): 50 s on 16 vCPUs (AMD EPYC).", "pydefect, finite-size charge corrections, 17 runs: 1 to 3 s each on 4 vCPUs (AMD EPYC), summing to 32 s.", "Its runs, timed or not, include those on the perfect crystal, and any on an element, but not those behind its hull of competing phases."]}}